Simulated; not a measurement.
{"material": "an amorphous solid of 40.0% P₂O₅, 20.0% Al₂O₃, 35.0% Na₂O, 5.0% K₂O by moles", "nominal_atomic_percent": {"Al": 8.0, "K": 2.0, "Na": 14.0, "O": 60.0, "P": 16.0}, "how_its_cells_were_made": "The learned potential PET-MAD-S 1.6 cooled 6 melts of about 100 atoms (starting temperature 3300 to 4100 K) at 73 to 91 K/ps, with its pressure corrected to DFT's, to 45% of their starting temperature, and then to 300 K in a few ps. VASP, in r²SCAN+rVV10 without spin, then relaxed each glass's atoms and volume at 0 K. Springs kept the hot anions from pairing. So fast a quench leaves more disorder than a real glass has, and the composition may really crystallise or unmix.", "cells": 6, "density": {"method": "The volume that VASP's r²SCAN+rVV10 gave after the learned potential's quench.", "known_error": "It was 4% from the measured density (root mean square) in 45 oxide glasses and dense films.", "g_per_cm3": 2.59}, "thermal_conductivity": {"method": "Calculated by the harmonic theory of Allen and Feldman, in r²SCAN+rVV10 without spin, by our plane-wave PAW DFT code. That relaxed each cell's atoms again at its volume, to 0.003 eV/Å, and found its force constants by perturbation theory, at 500 eV and Γ. They were interpolated to 4×4×4 wavevectors, with the long-ranged forces of the Born charges. A mode's diffusivity sums its couplings to the others by the heat flux, and we gave that sum's delta function a Gaussian's standard deviation of 1.2 to 1.3 meV, which is four spacings of the lower half of the modes. The modes have Bose–Einstein statistics, and the structure is frozen at every temperature. Anharmonicity, the long free paths of sound waves, any electrons' heat and a film's interfaces are left out.", "known_error": "It usually reads low, and it failed its check on films. For about 55 bulk oxide glasses at room temperature, it gave a median 0.8 of the measured value, and 0.65 to 1.1 for eight in ten. About a quarter of those were measured as diffusivities, which we multiplied by our own heat capacities. For 19 oxide and nitride films the median was 0.8 too, but that range was 0.5 to 1.6, and it predicted the changes between one laboratory's films no better than assuming none. In–Zn and In–Ga–Zn oxides read 0.45 to 0.75, and no oxide of Hf or Zr could be checked. Other temperatures are nearly unchecked, and the cold values can be much lower still, as Si₃N₄'s was at 100 K.", "numerical_tests": "In tests on three to fourteen oxide cells each, other k-points, a higher cutoff or HSE06 moved the value at 300 K by under 2%. Twice the atoms moved Al₂O₃'s by 2%, and SiO₂'s by −1 ± 8%. VASP's force constants, with our own sum, agreed within 3% in two cells.", "cautions": ["Some of these results are doubtful; see the notes after them."], "at_300_k_w_per_m_k": 0.648, "its_standard_error_over_the_cells": 0.006, "by_cell_at_300_k_w_per_m_k": {"1": 0.657, "2": 0.666, "3": 0.629, "4": 0.637, "5": 0.657, "6": 0.641}, "thermal_diffusivity_at_300_k_mm2_per_s": 0.313, "by_temperature_w_per_m_k": {"100 K": 0.397, "150 K": 0.502, "200 K": 0.568, "250 K": 0.614, "300 K": 0.648, "400 K": 0.694, "500 K": 0.724, "600 K": 0.744}, "notes_on_the_results": {"cautions": ["In cell 1, some interpolated modes away from Γ are imaginary, and are left out."]}}, "minimum_thermal_conductivity": {"method": "Cahill and Pohl's formula, for comparison, with the speeds of sound from Voigt's averages of VASP's r²SCAN+rVV10 elastic constants. For those a learned potential proposed how the ions follow a strain.", "known_error": "For about 75 oxides and nitrides, the value at 300 K was a median 1.0 times the measured one, and 0.7 to 1.6 for eight in ten. Such cells' Young's moduli average about a fifth under the measured ones, so the speeds are probably a tenth low.", "longitudinal_and_transverse_speeds_km_per_s": [4.97, 2.72], "at_300_k_w_per_m_k": 0.93, "at_high_temperature_w_per_m_k": 1.0}, "thermodynamics": {"method": "Our harmonic sums over the same r²SCAN+rVV10 modes of our DFT code, at constant volume.", "known_error": "They weren't checked against measurements. They leave out anharmonicity, expansion, the glass transition and the configurational entropy.", "heat_capacity_j_per_g_k": {"100 K": 0.354, "150 K": 0.508, "200 K": 0.627, "250 K": 0.722, "300 K": 0.798, "400 K": 0.912, "500 K": 0.989, "600 K": 1.04}, "vibrational_entropy_at_300_k_j_per_k_and_mole_of_atoms": 18.2, "zero_point_energy_mev_per_atom": 89.4}, "vibrations": {"method": "Our sums over the same harmonic r²SCAN+rVV10 modes and Allen–Feldman diffusivities of our DFT code, with the cells pooled. A participation ratio is 1 where all atoms share a mode's energy equally.", "known_error": "They weren't checked against measurements. In four cells of various glasses, VASP's wavenumbers agreed within about 5 cm⁻¹ (root mean square). So small a cell describes the lowest band poorly, and overstates a localised mode's participation ratio.", "columns": ["per cent of the modes", "their mean diffusivity in mm²/s", "per cent of the conductivity at 300 K", "their mean participation ratio at Γ", "per cent of the infrared intensity at Γ, by the Born charges of every cell"], "by_wavenumber_per_cm": {"0 to 100": [9.5, 0.608, 27.5, 0.34, 0.8], "100 to 200": [18.5, 0.413, 35.2, 0.35, 3.1], "200 to 300": [13.8, 0.291, 17.3, 0.33, 3.9], "300 to 400": [9.9, 0.199, 7.5, 0.3, 4.1], "400 to 500": [9.1, 0.147, 4.4, 0.31, 7.9], "500 to 600": [9.1, 0.146, 3.7, 0.31, 7.6], "600 to 700": [5.8, 0.137, 1.8, 0.27, 5.7], "700 to 800": [4.4, 0.083, 0.7, 0.17, 3.7], "800 to 900": [0.9, 0.05, 0.1, 0.04, 4.5], "900 to 1000": [4.0, 0.107, 0.5, 0.08, 18.1], "1000 to 1100": [6.3, 0.113, 0.6, 0.12, 14.5], "1100 to 1200": [5.1, 0.174, 0.5, 0.14, 15.3], "1200 to 1300": [3.6, 0.142, 0.2, 0.09, 9.7], "1300 to 1400": [0.3, 0.075, 0.0, 0.03, 0.9]}}, "dielectric_response": {"method": "Perturbation theory in r²SCAN+rVV10 by our DFT code, on a shifted 2×2×2 mesh, with the ions' part from the harmonic modes at Γ. One soft mode can dominate that part in a cell, so these are medians over every cell.", "known_error": "These weren't themselves checked against measurements. In 356 oxide cells both constants were a median 2% above those of a method in VASP, whose static constant erred by about 25% against measured oxides. That one was 1.6 to 1.8 times too high for five of nine films with much La or Zr, and only 0.4 to 0.6 of the four highest measured constants, those of Nb₂O₅, SrTa₂O₆, LaLuO₃ and a bismuth borate.", "electronic_dielectric_constant": 2.28, "static_dielectric_constant": 6.36, "mean_born_charges_e": {"Al": 2.78, "K": 1.2, "Na": 1.09, "O": -1.53, "P": 3.23}}, "run_times": ["r²SCAN+rVV10 relaxation, perturbation theory with a field and Allen–Feldman sums in our DFT code, 6 runs (100 atoms): 420 to 579 s each on 16 vCPUs (AMD EPYC)."]}